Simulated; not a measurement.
{"formula": "BaInAmO4", "space_group": "P2_1/c", "property": "magnetic ground state among collinear orders", "method": {"name": "r²SCAN", "program": "dft", "known_error": "On compounds of Ce, Yb and the actinides in our tests, it told rightly whether a magnet has a net moment or is an antiferromagnet in 29 of 41, and gave moments to 30 of 43 that have no magnetic order."}, "notes": ["The moments are spins alone, and a site's is that within a sphere whose radius is about 0.4 of its atom's shortest bond.", "A label such as O3 counts that element's sites, in the structure's order.", "The values with spin–orbit coupling rest on a further run, with no atom moved and the spins started along c. All the others leave it out.", "Nearly all the compounds of Am from which the hull is built are copies of like elements' compounds, so a missing competing phase is likelier than usual.", "A partly filled 5f shell has several states in r²SCAN, and a calculation can end in one that is up to 0.1 eV per atom above the lowest, with another gap and another ranking of the magnetic orders. In our tests against measurement, r²SCAN bound trivalent americium too weakly, by about 0.8 eV for each Am atom, and tetravalent by 0.4. So it can make americium divalent where it really isn't.", "The moments on americium are the spins alone, without the orbital moment. In trivalent americium, the usual kind, the orbital moment cancels the spin, so americium may really have no moment.", "r²SCAN puts the filled 5f levels of americium too high and the empty ones too low, so the real gap may be much wider than r²SCAN's, as it was by 1.5 to 2 eV in our tests of three dioxides."], "caution": "Some of these results are doubtful; see the notes after them.", "values": {"magnetic_order": "ferromagnetic", "kind_of_order_is_decided_in_this_method": false, "net_moment_μB_per_formula_unit": 6.0, "magnetisation_T": 0.63, "site_moments_μB": {"Am": 5.29, "O3": -0.04, "O4": -0.03}, "with_spin_orbit": {"sizes_of_spin_moments_μB": {"Am": 5.09}, "net_spin_moment_μB_per_formula_unit": 5.83}, "without_it_on_the_same_k_points": {"sizes_of_spin_moments_μB": {"Am": 5.29}, "net_spin_moment_μB_per_formula_unit": 6.0}, "list_of_orders": [{"order": "parallel spins", "energy_meV_per_magnetic_atom": 0}, {"order": "spins opposed in none of the Am–Am pairs at 3.61 Å, none at 3.75 Å, none at 3.83 Å and all at 8.54 Å", "energy_meV_per_magnetic_atom": 0.2}, {"order": "spins opposed in none of the Am–Am pairs at 3.61 Å, all at 3.75 Å, half at 3.83 Å and all at 8.54 Å", "energy_meV_per_magnetic_atom": 0.4}, {"order": "spins opposed in none of the Am–Am pairs at 3.61 Å, all at 3.75 Å, half at 3.83 Å and none at 8.54 Å", "energy_meV_per_magnetic_atom": 0.4}, {"order": "spins opposed in all of the Am–Am pairs at 3.61 Å, all at 3.75 Å, all at 3.83 Å and none at 8.54 Å", "energy_meV_per_magnetic_atom": 10.9}]}, "structure": {"cell": {"a": 9.07, "b": 6.042, "c": 8.332, "beta": 103.72}, "sites": [["Ba", "4e", 0.1497, 0.2484, 0.033], ["In", "4e", 0.1692, 0.7441, 0.2933], ["Am", "4e", 0.4552, 0.7429, 0.6052], ["O", "4e", 0.0143, 0.0138, 0.2274], ["O", "4e", 0.1887, 0.6894, 0.0486], ["O", "4e", 0.3449, 0.0203, 0.8806], ["O", "4e", 0.3888, 0.5524, 0.829]], "relaxed_in": "r²SCAN", "starting_structure": "a guess, made by putting other elements into another crystal's structure, with its cell estimated from like compounds, by learned potentials and a fit to DFT's volumes"}, "ground_state": {"method": "r²SCAN", "program": "dft", "energy_above_hull_meV_per_atom": 13}, "notes_on_the_results": {"notes": ["By their coarse meshes of k-points, the list's energies can be several meV off.", "The magnetic order is undecided, since the lowest states are too close to rank with confidence. One of them has opposed spins and no net moment, and the values are for another.", "This is the lowest state found from 15 collinear starts. The list's distances and energies, per Am, are from rougher runs with fewer k-points, on the structure relaxed from parallel spins. With the full k-points, and relaxed only where that promised a gain, the best other state lies 0.2 meV per Am higher. In the rougher runs, an opposed order at +0.4 meV per Am has a gap in r²SCAN that is 0.19 eV wider than parallel spins'. The list leaves out further states, from +2.6 up."]}}